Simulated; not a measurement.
{"formula": "K2PbAs2O7", "space_group": "R32", "property": "band gap", "method": {"name": "HSE06, without phonons or spin–orbit coupling, but for the values that name the coupling", "program": "dft", "known_error": "In our tests on 56 compounds of Tl, Pb or Bi, HSE06 without spin–orbit coupling missed the measured gap by 0.5 eV on average, and was usually too wide."}, "notes": ["The change that spin–orbit coupling makes to the gap is from HSE06 made self-consistent with it.", "In our tests on 16 gaps under 4 eV, HSE06 with the coupling was 0.2 eV narrower than measured on average, and it can be 1 eV narrower in an ionic crystal.", "Coordinates of k are in the reciprocal axes of the conventional cell."], "structure": {"cell": {"a": 5.75, "c": 22.541}, "sites": [["K", "6c", 0, 0, 0.1927], ["Pb", "3a", 0, 0, 0], ["As", "6c", 0, 0, 0.4217], ["O", "3b", 0, 0, 0.5], ["O", "18f", 0.0301, 0.4048, 0.2596]], "relaxed_in": "r²SCAN", "starting_structure": "a calculated one from the Alexandria database"}, "values": {"band_gap_eV": 4.52, "gap_type": "direct", "valence_top_at": "zone-boundary point k = (0, 0, 1.5)", "conduction_bottom_at": "zone-boundary point k = (0, 0, 1.5)", "least_direct_gap_eV": 4.52, "band_gap_with_spin_orbit_eV": 4.35, "least_direct_gap_with_spin_orbit_eV": 4.35}, "ground_state": {"method": "r²SCAN", "program": "dft", "energy_above_hull_meV_per_atom": 85, "band_gap_eV": 3.65, "band_gap_with_spin_orbit_eV": 3.5, "magnetic_order": "none"}, "run_times": {"this_property": ["HSE06 single point with band energies, 2 runs (12 atoms, 25 k-points): 22 s (bands at 5 k-points) and 25 s (bands at 2 k-points) on 16 vCPUs (Intel Xeon).", "HSE06+SOC single point with band energies (12 atoms, 25 k-points, bands at 2 k-points): 2.8 min on 16 vCPUs (Intel Xeon).", "Together these used 57 vCPU-minutes."]}}